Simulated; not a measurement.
{"property": "binding energies and charge levels of a defect pair", "host": "quartz-type GeO₂", "formula": "GeO2", "space_group": "P3_121", "defect": "N on a site of O next to a vacancy of O", "symbol": "N_O–v_O", "method": "The defects' values and the gaps are calculated by DFT, and not measured. The main ones are the hybrid HSE06's, with PBE0's and r²SCAN's beside them where those were obtained. The program is the DFT code, a plane-wave PAW code, at 420 eV, with one mean-value k-point in each supercell. In every functional the cell is held at r²SCAN's lattice, and the host's sites and the distances between them are r²SCAN's. At each charge r²SCAN relaxed many starts in the small cell (sites, bonds made or broken, spins and random moves), and the best of those in the main cell. HSE06 then relaxed the best few at the charges that might be stable, with further starts where a carrier might settle on one atom. PBE0, whose gap is wider, relaxed HSE06's lowest states again. Charged cells have Kumagai and Oba's correction (Phys. Rev. B 89, 195205), by our own code, with the static permittivity. Band edges are the perfect crystal's in the same functional, a hybrid's from a coarse mesh plus r²SCAN's change to a fine one, and they aren't shifted to the measured gap. As a check of the size, r²SCAN's lowest structures were relaxed again in the large cell. There is no spin–orbit coupling, dispersion term or vibrational energy. Each run's spin is collinear and fixed. Open shells with no net spin were tried only on dangling bonds in a covalent crystal, or where some moments had turned over by themselves. Holes on separate anions were mostly tried only with parallel spins, so their net spin is undecided.", "known_error": "Against 60 measured levels of pairs, most of them in Si and none a deep one in an oxide, this method's HSE06 missed by 0.09 eV on average and by at most 0.42, so close levels or spins may be in the wrong order, and 14 of the 60 came out metastable or at or beyond a band's edge. Against 18 measured binding energies HSE06 missed by 0.21 eV on average and by at most 0.74, nearly always binding too strongly. Other functionals' values weren't checked against measurements. Levels in wide-gap oxides and nitrides are probably less sure, since they move with the share of exact exchange. The large cell moved about 95% of r²SCAN's levels and bindings by 0.09 eV or less, though it tends to move a layered host's further. Searching 61 defects again, with three times the random moves, found a lower state in HSE06 for 5 of them, by 0.2 to 0.5 eV, and at 7 of 183 stable charges.", "definitions": "The two parts are nearest neighbours of their kinds of site, except where an atom has left its site and joins them, and an interstitial lies beside its partner or on an atom beside it. A binding energy is the separate parts' energy less the pair's, so it's positive where they attract. At a fixed charge the parts share it in the cheapest way that their counted states allow, which may leave a hole (h⁺) or an electron (e⁻) to the crystal. At a given Fermi level each has its own stable charge, and electrons come and go at that level. A neutral defect is the lowest of its neutral state and its charged ones with their carriers given to the crystal, at the band's edge or self-trapped. Each charge has the lowest sites, shape and spin that were found for it, so a level may join states on unlike sites. Levels are thermodynamic. Stable charges, structures and unlabelled values are HSE06's. A level at or just beyond an edge is of a localised state, and may lie inside the real gap, above all where HSE06's is too narrow. Another functional's values are for the same charges, from its own valence band, and may lie outside its own gap. They're left out where no such state was obtained in it, or its lowest isn't counted. A state isn't counted if a carrier has over 30% of its weight spread on the far half of the atoms, so shallow, hydrogen-like levels are missing, and such a donor or acceptor shows as charged across the gap. Nor is one in which the host breaks down at an extreme charge, by joining its anions with more holes than the parts bring or by further atoms leaving their sites, though most that have a milder charge's shape do count, as do most pairs with v_O at +2. Such states weren't searched in full. A state's energy is its cell's less the perfect cell's, with its electrons exchanged at the valence band's top and no reservoir for its atoms. Its nearest atoms are in Å from its middle. An atom's moment is the spin in its share of the cell, which can be a neighbour's dangling bond's. A small v is a vacancy.", "notes_with_values_in_HSE06_unless_they_name_another_method": ["Some of these results are doubtful; see the notes after them."], "band_gap_eV": {"HSE06": 5.47, "PBE0": 6.21, "r2SCAN": 4.22}, "binding_energies": {"at_fixed_charge": [{"reaction": "N_O(0) + v_O(+2) → N_O–v_O(+2)", "binding_eV": {"HSE06": 0.57, "r2SCAN": 0.57}}, {"reaction": "N_O(0) + v_O(+1) → N_O–v_O(+1)", "binding_eV": {"HSE06": 2.84, "r2SCAN": 2.64}}, {"reaction": "N_O(0) + v_O(0) → N_O–v_O(0)", "binding_eV": {"HSE06": 1.26, "PBE0": 1.25, "r2SCAN": 1.2, "r2SCAN_in_the_large_cell": 1.19}}, {"reaction": "N_O(-1) + v_O(0) → N_O–v_O(-1)", "binding_eV": {"HSE06": 0.66, "PBE0": 0.67, "r2SCAN": 0.65, "r2SCAN_in_the_large_cell": 0.64}}], "by_fermi_level_in_HSE06": [{"fermi_level": "the host's own trapped hole's", "reaction": "N_O(+2) + v_O(+2) + 2 e⁻ → N_O–v_O(+2)", "doubt": "Undecided, since in HSE06 it would move by -1.9 eV with the rearranged states that aren't counted.", "binding_eV": {"HSE06": -1.95}}, {"fermi_level": "mid-gap", "reaction": "N_O(0) + v_O(0) → N_O–v_O(+1) + e⁻", "binding_eV": {"HSE06": 1.91}}, {"fermi_level": "the conduction band's bottom", "reaction": "N_O(-1) + v_O(0) → N_O–v_O(-1)", "binding_eV": {"HSE06": 0.66}}], "between_neutral_defects_in_HSE06": {"binding_eV": {"HSE06": 1.26}, "with_their_carriers_in_the_crystal": []}}, "stable_charges_in_HSE06": [2, 1, 0, -1], "charge_transition_levels": [{"transition": "(+2/+1)", "above_valence_band_eV": {"HSE06": 0.92, "r2SCAN": 0.17}, "below_conduction_band_in_HSE06_eV": 4.55}, {"transition": "(+1/0)", "above_valence_band_eV": {"HSE06": 3.39, "PBE0": 3.79, "r2SCAN": 2.44, "r2SCAN_in_the_large_cell": 2.44}, "below_conduction_band_in_HSE06_eV": 2.08}, {"transition": "(0/-1)", "above_valence_band_eV": {"HSE06": 4.1, "PBE0": 4.49, "r2SCAN": 3.17, "r2SCAN_in_the_large_cell": 3.17}, "below_conduction_band_in_HSE06_eV": 1.36}], "parts_alone": {"N_O": {"stable_charges_in_HSE06": [2, 1, 0, -1], "charge_transition_levels": [{"transition": "(+2/+1)", "above_valence_band_eV": {"HSE06": 1.15, "PBE0": 1.54, "r2SCAN": 0.15, "r2SCAN_in_the_large_cell": 0.19}, "below_conduction_band_in_HSE06_eV": 4.32}, {"transition": "(+1/0)", "above_valence_band_eV": {"HSE06": 1.42, "PBE0": 1.81, "r2SCAN": 0.58, "r2SCAN_in_the_large_cell": 0.58}, "below_conduction_band_in_HSE06_eV": 4.05}, {"transition": "(0/-1)", "above_valence_band_eV": {"HSE06": 3.51, "PBE0": 3.91, "r2SCAN": 2.62, "r2SCAN_in_the_large_cell": 2.63}, "below_conduction_band_in_HSE06_eV": 1.96}]}, "v_O": {"stable_charges_in_HSE06": [2, 0], "charge_transition_levels": [{"transition": "(+2/0)", "above_valence_band_eV": {"HSE06": 2.5, "PBE0": 2.9, "r2SCAN": 1.62, "r2SCAN_in_the_large_cell": 1.58}, "below_conduction_band_in_HSE06_eV": 2.97}], "levels_of_metastable_charges_between": [{"transition": "(+2/+1)", "above_valence_band_eV": {"HSE06": 3.19, "r2SCAN": 2.24}, "below_conduction_band_in_HSE06_eV": 2.27}, {"transition": "(+1/0)", "above_valence_band_eV": {"HSE06": 1.81, "r2SCAN": 1.0}, "below_conduction_band_in_HSE06_eV": 3.66}], "levels_at_or_just_beyond_an_edge_in_HSE06": [{"transition": "(0/-1)", "above_valence_band_eV": {"HSE06": 5.76, "PBE0": 6.16, "r2SCAN": 4.67, "r2SCAN_in_the_large_cell": 4.69}, "below_conduction_band_in_HSE06_eV": -0.29, "below_conduction_band_in_PBE0_eV": 0.05}]}}, "states": [{"method": "HSE06", "charge": 2, "stable_for_fermi_levels_eV": [0.0, 0.92], "net_spin_μB": 1, "structure": "One Ge lies between the sites, with 4 O at 1.71 to 2.02 Å and 1 Ge at 2.71 Å. One Ge lies between the sites, with 3 O at 1.71 to 1.72 Å and 1 N at 1.97 Å. One N lies on a 2-fold site of O, with 3 Ge at 1.92 to 1.97 Å. A 4-fold site of Ge is empty, 1.20 Å from the Ge, 4.39 Å from the Ge and 6.36 Å from the N. A 2-fold site of O is empty, 2.94 Å from the Ge, 2.98 Å from the Ge and 4.92 Å from the N. A 4-fold site of Ge is empty, 4.23 Å from the Ge, 1.25 Å from the Ge and 3.22 Å from the N. Its largest moments, in μB, are 0.91 on N.", "energy_eV": {"HSE06": 747.86}, "of_which_Kumagai_Oba_correction_eV": 0.789, "nearest_atoms": ["Ge -3.00 -0.15 -1.75", "Ge 1.48 0.37 1.27", "N 2.88 0.67 2.62", "O -2.35 0.89 -2.93", "O 2.43 0.46 -0.15", "O 0.29 1.60 1.17", "O -2.63 -1.80 -2.09", "O 0.73 -1.11 1.74", "O -2.69 0.35 -0.10", "Ge 4.12 2.08 2.20", "Ge 3.12 -0.45 4.19", "O -4.90 -0.30 -1.08"]}, {"method": "HSE06", "charge": 1, "stable_for_fermi_levels_eV": [0.92, 3.39], "net_spin_μB": 0, "structure": "One Ge lies between the sites, with 4 O at 1.71 to 2.02 Å and 1 Ge at 2.71 Å. One Ge lies between the sites, with 3 O at 1.73 to 1.74 Å and 1 N at 1.84 Å. One N lies on a 2-fold site of O, with 3 Ge at 1.81 to 1.84 Å. A 4-fold site of Ge is empty, 1.19 Å from the Ge, 4.49 Å from the Ge and 6.33 Å from the N. A 2-fold site of O is empty, 2.93 Å from the Ge, 3.08 Å from the Ge and 4.89 Å from the N. A 4-fold site of Ge is empty, 4.23 Å from the Ge, 1.35 Å from the Ge and 3.19 Å from the N.", "energy_eV": {"HSE06": 748.782}, "of_which_Kumagai_Oba_correction_eV": 0.218, "nearest_atoms": ["Ge -3.00 -0.17 -1.75", "Ge 1.54 0.40 1.33", "N 2.84 0.67 2.60", "O -2.36 0.88 -2.93", "O -2.65 -1.81 -2.11", "O 2.27 0.50 -0.23", "O -2.69 0.33 -0.11", "O 0.28 1.59 1.17", "O 0.72 -1.10 1.70", "Ge 4.02 1.99 2.23", "Ge 3.08 -0.38 4.08", "O -4.90 -0.30 -1.08"], "next_state_found": {"method": "HSE06", "higher_by_eV": {"HSE06": 0.06}, "net_spin_μB": 0, "structure": "One Ge lies between the sites, with 3 O at 1.73 to 1.75 Å and 1 N at 1.84 Å. One Ge lies between the sites, with 4 O at 1.70 to 2.05 Å and 1 Ge at 2.71 Å. One N lies on a 2-fold site of O, with 3 Ge at 1.81 to 1.84 Å. A 2-fold site of O is empty, 3.09 Å from the Ge, 2.93 Å from the Ge and 4.88 Å from the N. A 4-fold site of Ge is empty, 4.49 Å from the Ge, 1.19 Å from the Ge and 6.33 Å from the N. A 4-fold site of Ge is empty, 1.36 Å from the Ge, 4.22 Å from the Ge and 3.18 Å from the N."}}, {"method": "HSE06", "charge": 0, "stable_for_fermi_levels_eV": [3.39, 4.1], "net_spin_μB": 1, "structure": "One Ge lies between the sites, with 3 O at 1.73 to 1.75 Å and 1 N at 1.84 Å. One N lies on a 2-fold site of O, with 3 Ge at 1.82 to 1.84 Å. A 2-fold site of O is empty, 3.09 Å from the Ge and 4.88 Å from the N. A 4-fold site of Ge is empty, 1.35 Å from the Ge and 3.18 Å from the N. The two empty sites are 1.75 Å apart. Those two atoms are 1.84 Å apart. Its largest moments, in μB, are 0.61 on Ge.", "energy_eV": {"HSE06": 752.172}, "of_which_Kumagai_Oba_correction_eV": 0, "nearest_atoms": ["Ge 0.31 -0.28 -0.52", "N 1.63 -0.54 -1.77", "Ge -2.96 0.51 2.35", "O 1.02 -0.33 1.06", "O -0.94 -1.48 -0.35", "O -0.54 1.19 -0.92", "Ge 2.81 -1.87 -1.40", "Ge 1.86 0.51 -3.25"], "next_state_found": {"method": "HSE06", "higher_by_eV": {"HSE06": 0.75}, "net_spin_μB": 1, "structure": "One Ge lies between the sites, with 3 O at 1.75 to 1.79 Å. One Ge lies between the sites, with 3 O at 1.73 to 1.75 Å and 1 N at 1.84 Å. One N lies on a 2-fold site of O, with 3 Ge at 1.81 to 1.84 Å. A 4-fold site of Ge is empty, 1.21 Å from the Ge, 4.48 Å from the Ge and 6.32 Å from the N. A 2-fold site of O is empty, 2.94 Å from the Ge, 3.08 Å from the Ge and 4.88 Å from the N. A 4-fold site of Ge is empty, 4.26 Å from the Ge, 1.34 Å from the Ge and 3.18 Å from the N. Its largest moments, in μB, are 0.52 on Ge, 0.12 on O and 0.11 on O."}}, {"method": "HSE06", "charge": -1, "stable_for_fermi_levels_eV": [4.1, 5.47], "net_spin_μB": 0, "structure": "One Ge lies between the sites, with 3 O at 1.73 to 1.75 Å and 1 N at 1.84 Å. One N lies on a 2-fold site of O, with 3 Ge at 1.82 to 1.84 Å. A 2-fold site of O is empty, 3.09 Å from the Ge and 4.89 Å from the N. A 4-fold site of Ge is empty, 1.36 Å from the Ge and 3.19 Å from the N. The two empty sites are 1.75 Å apart. Those two atoms are 1.84 Å apart.", "energy_eV": {"HSE06": 756.276}, "of_which_Kumagai_Oba_correction_eV": 0.322, "nearest_atoms": ["Ge 0.32 -0.28 -0.52", "N 1.64 -0.54 -1.78", "Ge -2.62 0.62 2.23", "O 1.08 -0.35 1.03", "O -0.92 -1.50 -0.37", "O -0.53 1.18 -0.94", "Ge 2.82 -1.86 -1.39", "Ge 1.87 0.51 -3.26"], "next_state_found": {"method": "HSE06", "higher_by_eV": {"HSE06": 0.44}, "net_spin_μB": 0, "structure": "One N lies 0.30 Å from a 2-fold site of O, with 2 Ge at 1.75 to 1.76 Å. A 2-fold site of O is empty, 2.73 Å from the N. Of the host's other atoms, these have drawn together: Ge–Ge from 3.16 to 2.51 Å."}}, {"method": "HSE06", "charge": -2, "stable_for_fermi_levels_eV": null, "net_spin_μB": 1, "structure": "One N lies on a 2-fold site of O, with 2 Ge at 1.74 to 1.75 Å. A 2-fold site of O is empty, 2.79 Å from the N. Its largest moments, in μB, are 0.28 on Ge and 0.26 on Ge.", "energy_eV": {"HSE06": 763.005}, "of_which_Kumagai_Oba_correction_eV": 1.093}], "search": {"charges_tried": [-3, -2, -1, 0, 1, 2, 3], "r2SCAN_relaxations_in_the_small_cell": 436, "r2SCAN_relaxations_in_the_main_cell": 39, "HSE06_relaxations": 11}, "host_crystal": {"lattice": "relaxed in r²SCAN", "primitive_cell_Å": ["4.9865 0.0000 0.0000", "-2.4932 4.3184 0.0000", "0.0000 0.0000 5.6772"], "atoms_Å": ["Ge 2.2495 0.0000 1.8924", "Ge -1.1247 1.9481 3.7848", "Ge 1.3685 2.3703 0.0000", "O -1.2737 3.0090 2.4028", "O 0.5242 1.7109 4.2952", "O 0.7495 3.9169 0.5104", "O 3.2427 0.4015 3.2744", "O 1.2196 1.3094 1.3820", "O 3.0174 2.6075 5.1668"], "static_permittivity_in_r2SCAN_xx_yy_zz": [5.9, 5.9, 6.0], "supercells": {"small": {"atoms": 72, "nearest_image_Å": 10.3}, "main": {"atoms": 126, "nearest_image_Å": 12.4, "matrix": [[0, 1, -2], [2, -1, 0], [-3, -2, 0]], "k_point": [0.23, 0.353, -0.208]}, "large": {"atoms": 270, "nearest_image_Å": 16}}}, "notes_on_the_results": {"notes_with_values_in_HSE06_unless_they_name_another_method": ["N_O–v_O(+2) has rearranged so that its parts' sites are 5.12 Å apart, against 2.79 Å for the nearest such sites, so its binding and levels aren't those of a plain pair on nearest sites.", "N_O–v_O(+2) wasn't searched in full, and its shape wasn't carried to further charges.", "N_O–v_O(+1) has rearranged so that its parts' sites are 5.12 Å apart, against 2.79 Å for the nearest such sites, so its binding and levels aren't those of a plain pair on nearest sites.", "N_O–v_O(0) has rearranged so that its parts' sites are 5.12 Å apart, against 2.79 Å for the nearest such sites, so its binding and levels aren't those of a plain pair on nearest sites.", "N_O–v_O(-1) has rearranged so that its parts' sites are 5.12 Å apart, against 2.79 Å for the nearest such sites, so its binding and levels aren't those of a plain pair on nearest sites. One on neighbouring sites was 0.44 eV higher.", "N_O–v_O(+3) has a state in which atoms of the host have joined or left their sites, which isn't counted, whether the host or a guest holds the further holes. It would lie under the less positive charges for a Fermi level below 0.34 eV.", "N_O(+2) has more of the host's atoms off their sites than at -1, so its further carriers may be held by the rearranged host as much as by the defect.", "N_O(+2) has a state in which atoms of the host have joined or left their sites, which isn't counted, whether the host or a guest holds the further holes. It would lie under the less positive charges for a Fermi level below 1.73 eV. The state that is given lies 0.89 eV above it.", "N_O(+3) has a state in which atoms of the host have joined or left their sites, which isn't counted, whether the host or a guest holds the further holes. It would lie under the less positive charges for a Fermi level below 1.61 eV.", "In HSE06 the host traps a hole by itself, 0.03 eV from the band's edge, so a further one that a defect holds no more than 0.05 eV deeper isn't counted."]}, "run_times": ["search of many r²SCAN relaxations, four at a time, in the small cell, 11 runs (71 to 72 atoms): 932 to 1,900 s each on 16 vCPUs (AMD EPYC).", "r²SCAN relaxation, in the main cell, 40 runs: 32 to 236 s each on 8 vCPUs (AMD EPYC, Intel Xeon).", "HSE06 band edges, in the primitive cell (9 atoms): 16 s on 32 vCPUs (AMD EPYC).", "r²SCAN band edges, in the primitive cell, 2 runs (9 atoms): 5 to 15 s each on 32 vCPUs (AMD EPYC).", "HSE06 relaxation, in the main cell, 12 runs: 5 to 13 s each on one H100.", "r²SCAN relaxation, in the large cell, 4 runs: 4 to 8 s each on one H100.", "PBE0 relaxation, in the main cell, 4 runs: 5 to 7 s each on one H100.", "PBE0 band edges, in the primitive cell (9 atoms): 15 s on 32 vCPUs (AMD EPYC)."]}